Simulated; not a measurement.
{"formula": "NbNiTe2", "space_group": "P2_1/c", "property": "electric field gradients and quadrupole couplings", "method": {"name": "r²SCAN+rVV10", "program": "our DFT code", "known_error": "In our tests on 74 crystals, 83 quadrupole couplings of various elements lay typically 10% from the measured ones, and within 25% four times in five, though small ones can be far off."}, "notes": ["The gradients are for atoms at rest. Vzz is the tensor's principal value of largest size. A coupling is the size of eQVzz/h, for the isotope's tabulated quadrupole moment Q (Stone, IAEA, INDC(NDS)-0833, 2021). A site's number counts its element's sites in the structure's order.", "Spin–orbit coupling is left out, which can move the gradients at and beside Te. In our tests it moved some heavy elements' by next to nothing, and Bi's in Bi₂Se₃ by over half.", "The gradient at Ni is less sure than the known error says. In our repeats of gradients over 0.3 × 10²¹ V/m² that passed our other checks, our DFT code's and VASP's sizes differed by over a quarter at 17 of 48 sites of Ni and 12 of 44 of Ir, against 4% of all others."], "caution": "Some of these results are doubtful; see the notes after them.", "values": {"sites": {"Ni": {"Vzz_1e21_V_per_m2": 1.38, "asymmetry": 0.77, "isotope": "61Ni", "quadrupole_coupling_size_MHz": 5.39, "highest_NQR_line_MHz": 2.95}, "Nb": {"Vzz_1e21_V_per_m2": 6.34, "asymmetry": 0.24, "Vzz_axis": "at 85° to its shortest bond (to Ni)", "isotope": "93Nb", "quadrupole_coupling_size_MHz": 49.0, "highest_NQR_line_MHz": 8.13}, "Te1": {"Vzz_1e21_V_per_m2": 22.2, "asymmetry": 0.47}, "Te2": {"Vzz_1e21_V_per_m2": 19.8, "asymmetry": 0.49}}}, "structure": {"cell": {"a": 8.291, "b": 6.281, "c": 7.927, "beta": 117.95}, "sites": [["Ni", "4e", 0.1184, 0.1431, 0.0584], ["Nb", "4e", 0.0111, 0.51, 0.802], ["Te", "4e", 0.2213, 0.748, 0.625], ["Te", "4e", 0.3163, 0.2478, 0.9061]], "relaxed_in": "r²SCAN+rVV10", "starting_structure": "a calculated one from the Open Quantum Materials Database"}, "ground_state": {"method": "r²SCAN+rVV10", "program": "our DFT code", "energy_above_hull_meV_per_atom": 0, "magnetic_order": "none"}, "notes_on_the_results": {"notes": ["By Löwdin's projections, Nb's d orbitals hold 4.41 electrons, and dxy + dx²−y² − (dxz + dyz)/2 − dz² is +0.07, with z along the axis of Vzz. These counts move charge from anions to cations, so they compare only between sites with like neighbours, and to about 0.03 electron. A positive imbalance makes Vzz more positive, but uneven p orbitals, which aren't counted, often outweigh it.", "At Ni, Te1 and Te2, a coarser mesh of k-points may change the gradient by up to a quarter, or by 0.04 × 10²¹ V/m² where it is small."]}, "run_times": {"this_property": ["Our DFT code, r²SCAN+rVV10 single point with electric field gradients, 2 runs (16 atoms): 14 s (240 k-points) and 34 s (560 k-points) on 16 vCPUs (AMD EPYC).", "Our DFT code, r²SCAN+rVV10 single point (16 atoms, 240 k-points): 45 s on 16 vCPUs (Intel Xeon).", "Together these used 25 vCPU-minutes."]}}